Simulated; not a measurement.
{"step": "Ru(Me-amd)2(CO)2* → Ru(CH3NC(CH3)NCH2)(Me-amd)(CO)2* + H*", "covered_by": "B*, 38 in the cell, or 23.9 a nm²", "abbreviations": {"Me-amd": "N,N'-dimethylacetamidinate, C4H9N2"}, "face": "Ru(0001)", "about": "Part of a network of reactions for the thermal atomic layer deposition of Ru on itself. The slab was cut from the crystal at rev-vdW-DF2's lattice (a = 2.711, c = 4.276 Å), and is 6.4 Å thick, with its lowest 50% of atoms held. In rev-vdW-DF2's tests of this slab with Cl, CO and an adatom, a finer k-mesh than the energies' moved an energy of adsorption by up to 0.01 eV (0.5%), a wider cell (where the site was the same) by 0.01 eV (0.6%), and more held layers by 0.07 eV (3.3%), where the percentages are of those energies' mean size.", "method": "Plane-wave PAW DFT in our DFT code. rev-vdW-DF2 made the structures and vibrations, from starts that learned potentials proposed, and r²SCAN+rVV10, optB88-vdW and RPBE are single points on those structures. optB88-vdW is close kin to rev-vdW-DF2, so their agreement shows little. RPBE has no dispersion, so it binds large fragments too weakly, to the slab and to each other. A star marks what is adsorbed. Energies are electronic, with no zero-point energy unless they say so. PET-MAD ran with D3 dispersion. The slab is Ru100, with its lowest 50 atoms held, in a cell of 1.59 nm² by 27.5 Å, with a dipole correction. Its k-mesh is 2×2 shifted for structures and 3×3 shifted for energies, which are extrapolated from a Gaussian smearing of 0.2 eV. Each energy had a search for lower electronic states. rev-vdW-DF2's also tested for a magnet, and the other methods have spin only where it found one. In a bond or a structure the slab's atoms are marked (s) and the layer's (l), and z is from the slab's highest atom under the layer alone. Atoms count as bonded within 1.22 times the sum of their covalent radii plus 0.1 Å, and hollows of different stacking aren't told apart. Wavenumbers are with the slab held still, so by the reduced mass the stretch of a bond to one of its atoms is too low, by up to about half where that atom is much the lighter. The layer is held still too, so the stretch of a heavy atom's bond to one of its light atoms can be several times too low. The layer serves as the surface. Its atoms stay near their places in the lowest arrangement found in which all touch the slab, and none of the slab's moves by over about 1.8 Å. Each energy is taken against that layer alone. Whatever the equation names is added to the whole layer. Whether such a layer would form, or last at a process's temperature, isn't tested here. Each reactant and product is at its lowest found, in a cell of its own with the whole layer. But Ru(Me-amd)2(CO)2* was sought by landing the free molecule, so a lower form may lie behind a barrier. A path may pass through such a form, and the values still count from the given one.", "the_layer_alone_in_rev-vdW-DF2": {"copies_by_their_bonds": {"B to 2 Ru": 17, "B to 3 Ru": 17, "B to 1 Ru": 4}, "contacts_of_bonding_length_between_copies": {"B–B": 65}}, "search": "The learned potential PET-MAD began 18 scans and 40 guesses with the bonds half made, and refined the lowest. DFT tried 2 of its lowest paths, and a lower one may exist. Moves between sites are taken to be faster than the step.", "known_errors": ["Against 15 barriers of small molecules on Ru, Rh, Ir and NiAl, derived from measurements (three are those of functionals that match molecular beams, one of them RPBE), the mean absolute error was 0.41 eV (46% of the mean size) in rev-vdW-DF2, 0.50 (55%) in r²SCAN+rVV10, 0.35 (39%) in optB88-vdW and 0.16 (18%) in RPBE. On average rev-vdW-DF2 put the 7 from the gas 0.56 eV (77%) too low, the 5 splittings on the surface 0.29 eV (31%) too low and the 3 recombinations 0.28 eV (22%) too high. In rev-vdW-DF2, 29 differences between them of over 0.2 eV (0.87 on average) were 58% off, and 86% had the right sign. So rev-vdW-DF2 missed our pass mark (0.2 eV and 25%, with differences under 50% off and 85% right in sign). RPBE met it. Trends between faces are barely tested. No measured case had a halogen, a precursor or a large ligand, or was on Mo or a silicide.", "In all 26 whole reactions that were checked against tabulated enthalpies (of metal halides, carbonyls and RuO₄), all four methods put the way from the gaseous precursor to the film too far uphill, by a mean 1.6 to 1.9 eV a molecule (47% to 57% of the mean size). Their spread doesn't show this error, and how it's shared among the steps is unknown.", "That check is of clean faces. Among spectators only two values were checked, water's binding among O on Ru and CO's barrier to burning among O on Rh (with 0.44 of a layer, against the measured 0.5), and the mean absolute error was 0.18 eV (20% of the mean size) in rev-vdW-DF2, 0.33 (37%) in r²SCAN+rVV10, 0.18 (21%) in optB88-vdW and 0.27 (30%) in RPBE. These are too few for a pass.", "A lower arrangement may exist. A fragment that is no step's reactant has seldom had such a start.", "Of 161 random states and tops on covered faces, a search twice as long from another seed found one lower by over 0.1 eV for 29 (18%), by 1.12 eV at most, and only a higher one for 25. It found one for 1 of the 2 that had none.", "In 14 random cases with no spin in the narrower cells, VASP's r²SCAN+rVV10 gave the saddles' heights over their two ends within 0.008 eV of this program's on average (1.0% of their mean size), and 0.04 eV at worst."], "outcome": "The top is a saddle that was converged on DFT's forces, with a negative curvature along its mode. DFT relaxations from its two sides gave the structures before and after it. Those could stop at 0.05 eV/Å, so either may be a shelf and no true minimum.", "top_above_the_reactants_eV": {"covered": {"rev-vdW-DF2": 0.81, "r²SCAN+rVV10": 0.82, "optB88-vdW": 0.89, "RPBE": 1.0, "range": "0.19 eV, 22% of their mean size (0.08 eV without RPBE)"}, "clean": {"rev-vdW-DF2": 0.41, "r²SCAN+rVV10": 0.45, "optB88-vdW": 0.49, "RPBE": 0.46}}, "top_above_the_free_molecule_eV": {"covered": {"rev-vdW-DF2": -2.11, "r²SCAN+rVV10": -2.3, "optB88-vdW": -2.03, "RPBE": 0.39, "range": "2.69 eV, 158% of their mean size (0.27 eV without RPBE)", "signs": "differ, but only by RPBE's"}, "clean": {"rev-vdW-DF2": -4.31, "r²SCAN+rVV10": -5.08, "optB88-vdW": -4.12, "RPBE": -0.32}}, "rise_of_the_top_from_the_clean_face_eV": {"rev-vdW-DF2": 2.2, "r²SCAN+rVV10": 2.78, "optB88-vdW": 2.09, "RPBE": 0.71, "range": "2.07 eV, 106% of their mean size (0.69 eV without RPBE)", "signs": "agree"}, "rates": {"about": "By transition-state theory, at kT/h over the highest in free energy of the top and the two sides, with no tunnelling, diffusion or count of equivalent paths. Where two fragments meet, a constant is per site, and is to be multiplied by both coverages. The adsorbate's atoms vibrate harmonically on a rigid slab, with imaginary modes and those under 50 cm⁻¹ raised to that, which understates the entropy of what is loosely bound. They leave out the layer's own vibrations and the entropy of its arrangements. The products apart have no energy here, so no rise to them is counted.", "°C": [200, 300, 400], "forward": {"rev-vdW-DF2_zero_point_change_to_the_top_eV": -0.1, "rev-vdW-DF2_prefactor_over_the_top_at_300_°C_per_s": "6.4e+11", "log10_rate_constant_per_s": {"rev-vdW-DF2": [4.2, 5.6, 6.5], "r²SCAN+rVV10": [4.1, 5.5, 6.4], "optB88-vdW": [3.4, 4.9, 5.9], "RPBE": [2.3, 4.0, 5.1], "range": [1.9, 1.6, 1.4], "range_without_RPBE": [0.8, 0.7, 0.6]}}, "from_the_gas": {"about": "Of an ideal gas that is trapped at every collision, and then either leaves or takes this step, on 15 sites a nm².", "collisions_per_site_and_s_at_10_Pa": [4500.0, 4100.0, 3700.0], "log10_chance_per_collision": {"rev-vdW-DF2": [0.0, 0.0, 0.0], "r²SCAN+rVV10": [0.0, 0.0, 0.0], "optB88-vdW": [0.0, 0.0, 0.0], "RPBE": [-14.7, -14.0, -13.5], "range": [14.7, 14.0, 13.5], "range_without_RPBE": [0.0, 0.0, 0.0]}}}, "in_rev-vdW-DF2": {"apart": {"Ru(Me-amd)2(CO)2*": "N to 1 B; C to 1 B; O to 1 B"}, "along_the_path": {"before": {"eV_against_the_top_on_the_structures_mesh": -0.81, "parting_C28–H30_Å": 1.1, "bonded": "N to 1 B; C to 1 B; O to 1 B"}, "top": {"eV_against_the_top_on_the_structures_mesh": 0.0, "parting_C28–H30_Å": 1.98, "bonded": "N to 1 B; H to 1 B; C to 1 B; O to 1 B"}, "after": {"eV_against_the_top_on_the_structures_mesh": -0.02, "parting_C28–H30_Å": 2.33, "bonded": "N to 1 B; H to 2 B; C to 1 B; O to 1 B"}}, "at_the_top": {"bonds_to_the_slab_Å": {"N12–B(l)": [1.55], "H30–B(l)": [1.26], "C32–B(l)": [1.61], "O33–B(l)": [1.43]}, "own_bonds_Å": {"Ru1–N6": 2.06, "C2–N6": 1.45, "N6–C7": 1.29, "C7–C8": 1.49, "Ru1–N12": 2.31, "C7–N12": 1.44, "N12–C13": 1.48, "Ru1–N21": 2.26, "C17–N21": 1.45, "N21–C22": 1.3, "C22–C23": 1.49, "Ru1–N27": 2.09, "C22–N27": 1.4, "N27–C28": 1.31, "Ru1–C32": 2.0, "C32–O33": 1.35, "Ru1–C34": 1.83, "C34–O35": 1.17}, "bader_charge_e": -1.52, "bader_charges_e": {"Ru1": 1.06, "C2": 0.34, "N6": -1.13, "C7": 0.94, "C8": 0.01, "N12": -1.28, "C13": 0.3, "C17": 0.35, "N21": -1.11, "C22": 0.97, "C23": 0.01, "N27": -1.16, "C28": 0.56, "C32": -0.04, "O33": -1.33, "C34": 0.9, "O35": -1.13}, "work_function_eV": {"the_layer_alone": 5.3, "with_it": 3.3}, "wavenumbers_cm-1": "30 47 57 66 69 72 78 85 91 93 99 115 128 133 145 151 183 213 225 236 243 254 267 271 290 313 322 332 342 366 380 450 456 462 517 539 553 562 570 578 583 588 654 655 674 765 779 783 794 894 931 932 995 1006 1032 1056 1065 1085 1090 1102 1118 1120 1125 1149 1155 1237 1266 1349 1355 1378 1381 1394 1398 1405 1412 1422 1423 1428 1432 1440 1445 1451 1452 1508 1595 1651 1942 2039 2909 2923 2930 2939 2947 2960 2987 2995 3002 3011 3015 3018 3030 3031 3040 3055 3137", "structure_Å": "Ru1 0.00 0.00 4.52; C2 -2.58 -1.88 4.96; H3 -2.26 -2.62 4.21; H4 -2.21 -2.21 5.94; H5 -3.68 -1.83 4.97; N6 -1.97 -0.61 4.63; C7 -2.61 0.47 4.31; C8 -4.07 0.75 4.39; H9 -4.34 1.54 3.68; H10 -4.35 1.09 5.40; H11 -4.67 -0.14 4.15; N12 -1.67 1.47 3.88; C13 -1.90 2.80 4.49; H14 -2.06 2.71 5.57; H15 -1.01 3.42 4.31; H16 -2.76 3.30 4.03; C17 -0.34 1.88 7.50; H18 -0.37 2.98 7.59; H19 0.21 1.48 8.37; H20 -1.37 1.50 7.56; N21 0.26 1.42 6.26; C22 1.35 1.93 5.77; C23 2.17 3.08 6.26; H24 3.15 2.73 6.62; H25 2.35 3.80 5.45; H26 1.67 3.59 7.09; N27 1.70 1.20 4.63; C28 2.84 1.33 4.00; H29 3.08 0.61 3.22; H30 2.41 2.59 2.54; H31 3.63 2.01 4.35; C32 0.12 -0.86 2.72; O33 -0.53 -2.03 2.59; C34 0.85 -1.48 5.18; O35 1.34 -2.45 5.60; B(l) -1.65 1.53 2.33; B(l) 2.95 2.76 1.42; B(l) 0.84 -0.36 1.37; B(l) -0.46 -2.88 1.45"}}, "notes": ["Ru(Me-amd)2(CO)2* is bound differently on the clean face (Ru to 2 Ru; N to 1 Ru (×3); H to 1 Ru; N to 2 Ru; C to 1 Ru), so the two faces' values are of unlike states.", "Ru(Me-amd)2(CO)2* is taken as it lands from the gas, with no full bond from its Ru to the slab. A form with one may be much lower, and may be the one in which it lands on another face.", "The two faces' tops are bound in unlike ways, so their difference includes a change of path."], "doubts": ["Some of these results are doubtful; see the notes after them."], "notes_on_the_results": {"doubts": ["Ru(Me-amd)2(CO)2* moves an atom of the slab or the layer by 1.32 Å, so it doesn't simply lie on the face as that was cut.", "On a rigid slab the saddle has no imaginary mode, so its lowest one is left out of the rates.", "The top moves an atom of the slab or the layer by 1.37 Å, so it doesn't simply lie on the face as that was cut."]}, "run_times": ["a search for a fragment's layers with the learned potential PET-MAD (138 atoms): 4,874 s on 16 vCPUs (Intel Xeon).", "anneals by molecular dynamics, and relaxations with a learned potential, and not DFT (138 atoms): 39 s on one shared H100.", "relaxations with a learned potential, and not DFT (138 atoms): 2 s on one shared H100.", "rev-vdW-DF2 relaxation of a slab in our DFT code, 5 runs (138 atoms): 167 to 483 s each on 16 vCPUs (AMD EPYC, Intel Xeon).", "rev-vdW-DF2 single point on a slab in our DFT code, with a search for lower electronic states, 3 runs (138 atoms): 90 to 1,057 s each on 16 vCPUs (AMD EPYC).", "a search for a fragment's poses with the learned potential PET-MAD (173 atoms): 2,021 s on 16 vCPUs (AMD EPYC).", "a search for a step's saddles with the learned potential PET-MAD (173 atoms): 2,570 s on 16 vCPUs (AMD EPYC).", "rev-vdW-DF2 search for a saddle and its ends in our DFT code, with the learned potential PET-MAD choosing the steps (173 atoms): 2,047 s on 16 vCPUs (AMD EPYC).", "r²SCAN+rVV10 single point on a slab in our DFT code, with a search for lower electronic states, 2 runs (138 to 173 atoms): 456 to 1,329 s each on 16 vCPUs (AMD EPYC, Intel Xeon).", "optB88-vdW single point on a slab in our DFT code, with a search for lower electronic states, 2 runs (138 to 173 atoms): 162 to 306 s each on 16 vCPUs (AMD EPYC, Intel Xeon).", "RPBE single point on a slab in our DFT code, with a search for lower electronic states, 2 runs (138 to 173 atoms): 101 s each on 16 vCPUs (AMD EPYC).", "a run of our DFT code that needed more memory (173 atoms): 979 s on 16 vCPUs (Intel Xeon).", "rev-vdW-DF2 single point on a slab in our DFT code, with a search for lower electronic states (173 atoms): 588 s on 32 vCPUs (AMD EPYC).", "rev-vdW-DF2 force constants of an adsorbate by finite differences in our DFT code, 6 runs (173 atoms): 1,792 to 3,477 s each on 16 vCPUs (AMD EPYC, Intel Xeon)."]}